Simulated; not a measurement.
{"formula": "LaFe2GeC", "space_group": "Cmcm", "property": "altermagnetism and spin splitting", "method": {"name": "r²SCAN", "program": "dft", "known_error": "Its classing of a given order agreed with a second analysis for all 137 antiferromagnets in our tests, so it is as sure as the calculated order and structure."}, "notes": ["These values belong to the calculated collinear order, which may well not be the real one, and another order would have others.", "In the calculated order, spins are opposed in all of the Fe–Fe pairs at 2.79 Å and in none at 2.91 Å. The real crystal's pattern can be another.", "The remaining notes are on the crystal's structure and ground state.", "r²SCAN puts the magnetic metals Cr, Fe and Co too low in energy beside many of their compounds, so one that has been made can seem unstable, most of all where that element is among its competing phases.", "r²SCAN can give a metal moments that are too large, or that the real one lacks, and can choose the wrong order."], "structure": {"cell": {"a": 3.936, "b": 11.142, "c": 7.278}, "sites": [["La", "4c", 0, 0.4512, 0.25], ["Fe", "8f", 0, 0.1615, 0.0586], ["Ge", "4c", 0, 0.7298, 0.25], ["C", "4a", 0, 0, 0]], "relaxed_in": "r²SCAN", "starting_structure": "a calculated one from the Alexandria database"}, "values": {"is_altermagnet": false, "largest_spin_moment_within_a_sphere_μB": 2.32, "best_other_order_less_best_altermagnet_meV_per_magnetic_atom": -178}, "ground_state": {"method": "r²SCAN", "program": "dft", "energy_above_hull_meV_per_atom": 109, "magnetic_order": "antiferromagnetic"}, "notes_on_the_results": {"notes": ["It isn't an altermagnet, since a translation takes one spin's atoms to the other's, which makes the two spins' bands the same at every k-point. Of the orders that were searched, the best altermagnet lies 178 meV per Fe higher. That compares the best order of each sort on the structure and k-points of the search's rougher runs, and so leaves out what each gains by relaxing."]}}